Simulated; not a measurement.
{"material": "Pbcn W₂C(010) on P4₂/mnm TaO₂(100)", "family": "joints between two conductors", "design": {"substrate": "TaO2", "film": "W2C", "fit": 1}, "method": "One abrupt interface between two stoichiometric slabs in vacuum, at 0 K, with the film strained to the substrate. Indices are on the axes of each space group's standard setting. Each crystal was relaxed beforehand in r²SCAN+rVV10 in VASP. The learned potential PET-MAD ranked its faces and endings, and with D3 chose the arrangement, and but for magnetic metals and some other magnets set the film's thinning and inner displacements and each slab's far face, which DFT holds as they are. r²SCAN+rVV10 in our DFT code (PAW, 480 eV, dipole correction) relaxed up to 6 Å on each side of the interface, and the same atoms of each slab alone, for up to three pairs of endings. The values are those of the pair with the highest work of separation less the cost of its two cuts, which is the potential's less what the bare slabs gain in DFT.", "check_against_measurements": {"summary": "The works were compared with published values for 30 pairs. The 6 pairs of solid elements, whose values rest on estimated surface energies, were 0.27 J/m² off (root mean square), but the 24 of a metal on a carbide, nitride or boride, mostly measured as liquid drops and then raised by 28% (the median by which the solid metals' calculated surface energies exceed their liquids' measured surface tensions), were 1.3 J/m² too high on average, and their differences hardly beat predicting none (1.15 against 1.26 J/m²). The work functions of 41 faces, nearly all of elements, were 0.31 eV off, and 0.11 eV too low on average. Works between other compounds, and the distance, are unchecked. About a fifth of the library was added after this comparison: most of its magnets, ordered alloys and semimetals, every crystal of over 24 atoms, and those with Pr, Nd or a noble gas.", "properties": {"work of separation": {"bar": "missed, with an error in a change of 1.18 J/m², against a bar of 0.45 and 1.44 for predicting no change", "least_change_taken_as_resolved": "1.45 J/m²"}, "contact potential": {"bar": "missed, with an error in a change of 0.41 eV, against a bar of 0.30 and 0.82 for predicting no change", "least_change_taken_as_resolved": "0.45 eV"}}}, "warnings": ["Nothing tests how far the two crystals would react in time, or whether this interface could be grown. Other faces, endings or oxygen contents can give very different values."], "substrate": {"formula": "TaO2", "space_group": "P4_2/mnm", "lattice_lengths_A": [4.948, 4.948, 2.853], "face": "(100)", "cells_in_the_ending": 1, "outer_planes_before_relaxing": "O, Ta at 1.1 Å, O at 2.1 Å, O at 2.5 Å", "on_the_relaxed_bare_face": "each element's outermost atom lies at a depth of 0.0 Å for O and 1.4 Å for Ta", "bare_work_function_eV": 4.42}, "film": {"formula": "W2C", "space_group": "Pbcn", "lattice_lengths_A": [4.705, 6.063, 5.194], "face": "(010)", "cells_in_the_ending": 1, "outer_planes_before_relaxing": "W₂C, W₂C at 1.6 Å", "on_the_relaxed_bare_face": "each element's outermost atom lies at a depth of 0.0 Å for C and 0.3 Å for W", "note": "The lattice lengths are the unstrained crystal's, and the bare levels the strained film's.", "bare_work_function_eV": 4.76}, "fit": "3 cells of W₂C(010) on 5 of TaO₂(100), with [001] along [010], in 70.6 Å² and 147 atoms; the film is strained by +1.1% and −4.7% in the plane and +1.5% along its normal", "values": {"work_of_separation_J_per_m2": 3.02, "shortest_distance_across_A": 1.96, "contact_potential_eV": 0.33}, "standard_errors": {}, "definitions": {"work_of_separation_J_per_m2": "The energy to part the interface into two relaxed slabs, with the film still strained.", "shortest_distance_across_A": "The shortest distance between an atom of the substrate and one of the film.", "contact_potential_eV": "The film's work function less the substrate's, on the bare faces that join."}, "search": ["the learned potential PET-MAD, with D3's dispersion, relaxed 32 placings of 2 pairs of endings, and has a work of separation of 2.96 J/m² for this one", "TaO₂ ends, before relaxing and in one cell of its face, in O, Ta at 1.1 Å, O at 2.1 Å, O at 2.5 Å", "W₂C ends, before relaxing and in one cell of its face, in W₂C, W₂C at 1.6 Å"], "other_endings": ["in the same DFT with W₂C ending in W₂C, W₂C at 1.5 Å, which ranks 0.28 J/m² behind: contact potential +0.09 eV and work of separation 2.79 J/m², with a bare work function of 4.51 eV for W₂C and W–O nearest across (its joined cell's furthest atom, of O, moved 0.68 Å)"], "bonding": "shortest distance across 1.96 Å (W–O, the film's atom first); contacts within 1.17 times their covalent radii and 0.7 Å of both atoms' shortest: W–O 12.7 per nm² at 1.96–2.25 Å, C–Ta 4.2 per nm² at 2.13–2.34 Å, W–Ta 4.2 per nm² at 2.57–2.70 Å", "structure": {"cell_A": [[0.0, 4.948, 0.0], [-14.267, 0.0, 0.0], [0.0, 0.0, 38.4]], "symbols": "O Ta O O Ta O O Ta O O Ta O O Ta O O Ta O O Ta O O Ta O O Ta O O Ta O O Ta O O Ta O O Ta O O Ta O O Ta O O Ta O O Ta O O Ta O O Ta O O Ta O O Ta O O Ta O O Ta O O Ta O O Ta O C W W W W C C W W W W C C W W W W C C W W W W C C W W W W C C W W W W C C W W W W C C W W W W C C W W W W C C W W W W C C W W W W C C W W W W C", "substrate_atoms": 75, "positions_from_the_learned_potential_A": [[-9.98, 0.39, 7.12], [-11.41, 4.9, 8.36], [-9.98, 3.62, 9.05], [-11.42, 1.28, 9.71], [-9.99, 2.45, 10.74], [-11.42, 3.62, 11.71], [-9.99, 1.1, 12.16], [-11.41, 0.0, 13.2], [-9.98, 3.78, 14.15], [-11.35, 1.3, 14.66], [-10.0, 2.49, 15.72], [-11.44, 3.71, 16.49], [-10.08, 1.27, 17.36], [-11.66, 0.55, 18.74], [-10.35, 3.92, 18.84], [-7.13, 0.39, 7.12], [-8.56, 4.9, 8.36], [-7.13, 3.62, 9.05], [-8.56, 1.28, 9.71], [-7.13, 2.45, 10.74], [-8.56, 3.62, 11.71], [-7.14, 1.1, 12.16], [-8.56, 0.0, 13.2], [-7.14, 3.8, 14.2], [-8.54, 1.35, 14.7], [-7.13, 2.52, 15.72], [-8.63, 3.68, 16.63], [-7.21, 1.21, 17.31], [-8.67, 0.05, 18.06], [-7.12, 3.83, 18.63], [-4.28, 0.39, 7.12], [-5.7, 4.9, 8.36], [-4.28, 3.62, 9.05], [-5.71, 1.28, 9.71], [-4.28, 2.45, 10.74], [-5.71, 3.62, 11.71], [-4.28, 1.1, 12.16], [-5.71, 0.0, 13.2], [-4.28, 3.78, 14.17], [-5.74, 1.33, 14.7], [-4.44, 2.5, 15.72], [-5.66, 3.76, 16.61], [-4.17, 1.31, 17.4], [-5.62, 0.17, 18.19], [-3.96, 3.97, 18.92], [-1.42, 0.39, 7.12], [-2.85, 4.9, 8.36], [-1.42, 3.62, 9.05], [-2.86, 1.28, 9.71], [-1.43, 2.45, 10.74], [-2.86, 3.62, 11.71], [-1.43, 1.1, 12.16], [-2.85, 0.0, 13.2], [-1.41, 3.76, 14.1], [-2.89, 1.37, 14.73], [-1.48, 2.48, 15.59], [-2.83, 3.46, 16.4], [-1.44, 1.25, 17.22], [-2.7, 0.69, 18.83], [-1.4, 4.0, 18.78], [-12.84, 0.39, 7.12], [-14.26, 4.9, 8.36], [-12.84, 3.62, 9.05], [-0.0, 1.28, 9.71], [-12.84, 2.45, 10.74], [-0.0, 3.62, 11.71], [-12.84, 1.1, 12.16], [0.0, 0.0, 13.2], [-12.87, 3.75, 14.08], [-14.26, 1.32, 14.74], [-12.63, 2.52, 15.6], [-14.26, 3.52, 16.43], [-12.8, 1.28, 17.16], [-14.24, 0.06, 17.71], [-12.97, 3.83, 18.84], [-5.95, 3.91, 31.28], [-4.91, 2.27, 30.98], [-6.99, 0.61, 30.98], [-4.79, 4.73, 29.59], [-7.1, 3.1, 29.58], [-3.57, 1.44, 29.59], [-3.57, 3.92, 28.07], [-7.1, 0.63, 28.05], [-4.79, 2.25, 28.04], [-7.17, 3.1, 26.52], [-4.72, 4.73, 26.52], [-5.95, 1.44, 26.48], [-5.94, 3.91, 25.04], [-4.71, 2.25, 24.97], [-7.17, 0.62, 24.98], [-4.77, 4.72, 23.5], [-7.1, 3.1, 23.5], [-3.56, 1.44, 23.42], [-3.54, 3.88, 21.98], [-7.13, 0.67, 21.91], [-4.86, 2.27, 21.93], [-7.08, 3.13, 20.45], [-4.83, 4.82, 20.65], [-6.02, 1.44, 20.15], [-10.7, 3.91, 31.28], [-9.67, 2.27, 30.98], [-11.74, 0.61, 30.98], [-9.55, 4.73, 29.59], [-11.85, 3.1, 29.58], [-8.32, 1.44, 29.59], [-8.32, 3.92, 28.07], [-11.86, 0.63, 28.05], [-9.55, 2.25, 28.04], [-11.93, 3.1, 26.52], [-9.48, 4.73, 26.52], [-10.7, 1.44, 26.48], [-10.74, 3.91, 25.0], [-9.5, 2.26, 24.97], [-11.94, 0.64, 24.95], [-9.55, 4.72, 23.49], [-11.88, 3.12, 23.38], [-8.32, 1.44, 23.46], [-8.28, 3.89, 21.99], [-11.92, 0.67, 21.83], [-9.54, 2.22, 21.92], [-11.8, 3.07, 20.35], [-9.56, 4.71, 20.61], [-10.57, 1.49, 20.27], [-1.19, 3.91, 31.28], [-0.16, 2.27, 30.98], [-2.23, 0.61, 30.98], [-0.04, 4.73, 29.59], [-2.34, 3.1, 29.58], [-13.08, 1.44, 29.59], [-13.08, 3.92, 28.07], [-2.35, 0.63, 28.05], [-0.03, 2.25, 28.04], [-2.42, 3.1, 26.52], [-14.23, 4.73, 26.52], [-1.19, 1.44, 26.48], [-1.18, 3.91, 24.99], [-14.23, 2.25, 24.93], [-2.39, 0.62, 24.97], [-0.03, 4.72, 23.4], [-2.33, 3.1, 23.43], [-13.1, 1.45, 23.37], [-13.1, 3.9, 21.82], [-2.4, 0.68, 21.85], [-0.08, 2.24, 21.8], [-2.46, 3.1, 20.34], [-0.07, 4.78, 20.33], [-1.23, 1.51, 20.19]], "relaxed_positions_A": [[-9.98, 0.39, 7.12], [-11.41, 4.9, 8.36], [-9.98, 3.62, 9.05], [-11.42, 1.28, 9.71], [-9.99, 2.45, 10.74], [-11.42, 3.62, 11.71], [-9.99, 1.1, 12.16], [-11.41, 0.0, 13.2], [-9.98, 3.82, 14.19], [-11.33, 1.32, 14.62], [-10.11, 2.49, 15.72], [-11.47, 3.71, 16.54], [-10.05, 1.17, 17.32], [-11.62, 0.48, 18.68], [-10.33, 3.86, 18.82], [-7.13, 0.39, 7.12], [-8.56, 4.9, 8.36], [-7.13, 3.62, 9.05], [-8.56, 1.28, 9.71], [-7.13, 2.45, 10.74], [-8.56, 3.62, 11.71], [-7.14, 1.1, 12.16], [-8.56, 0.0, 13.2], [-7.15, 3.84, 14.23], [-8.55, 1.39, 14.7], [-7.04, 2.5, 15.73], [-8.64, 3.49, 16.67], [-7.21, 1.15, 17.28], [-8.65, -0.04, 18.02], [-7.05, 3.82, 18.6], [-4.28, 0.39, 7.12], [-5.7, 4.9, 8.36], [-4.28, 3.62, 9.05], [-5.71, 1.28, 9.71], [-4.28, 2.45, 10.74], [-5.71, 3.62, 11.71], [-4.28, 1.1, 12.16], [-5.71, 0.0, 13.2], [-4.27, 3.81, 14.18], [-5.73, 1.34, 14.67], [-4.4, 2.49, 15.72], [-5.64, 3.77, 16.61], [-4.1, 1.29, 17.36], [-5.56, 0.21, 18.22], [-3.92, 3.93, 18.95], [-1.42, 0.39, 7.12], [-2.85, 4.9, 8.36], [-1.42, 3.62, 9.05], [-2.86, 1.28, 9.71], [-1.43, 2.45, 10.74], [-2.86, 3.62, 11.71], [-1.43, 1.1, 12.16], [-2.85, 0.0, 13.2], [-1.4, 3.79, 14.13], [-2.86, 1.37, 14.7], [-1.52, 2.51, 15.63], [-2.81, 3.56, 16.47], [-1.42, 1.25, 17.21], [-2.72, 0.69, 18.81], [-1.39, 4.02, 18.81], [-12.84, 0.39, 7.12], [-14.26, 4.9, 8.36], [-12.84, 3.62, 9.05], [-0.0, 1.28, 9.71], [-12.84, 2.45, 10.74], [-0.0, 3.62, 11.71], [-12.84, 1.1, 12.16], [0.0, 0.0, 13.2], [-12.86, 3.77, 14.09], [-14.3, 1.31, 14.72], [-12.7, 2.5, 15.58], [-14.26, 3.49, 16.5], [-12.78, 1.23, 17.14], [-14.23, 0.06, 17.72], [-12.96, 3.76, 18.87], [-5.92, 3.9, 31.28], [-4.88, 2.25, 30.98], [-6.96, 0.59, 30.98], [-4.77, 4.71, 29.59], [-7.07, 3.08, 29.59], [-3.54, 1.42, 29.59], [-3.54, 3.9, 28.08], [-7.07, 0.61, 28.05], [-4.76, 2.23, 28.05], [-7.15, 3.08, 26.53], [-4.69, 4.71, 26.53], [-5.92, 1.42, 26.48], [-5.92, 3.9, 25.03], [-4.69, 2.24, 24.99], [-7.14, 0.61, 25.0], [-4.76, 4.71, 23.48], [-7.08, 3.08, 23.49], [-3.53, 1.41, 23.44], [-3.51, 3.84, 21.97], [-7.13, 0.63, 21.94], [-4.83, 2.26, 21.98], [-7.04, 3.11, 20.43], [-4.83, 4.81, 20.66], [-5.99, 1.44, 20.16], [-10.68, 3.9, 31.28], [-9.64, 2.25, 30.98], [-11.71, 0.59, 30.98], [-9.52, 4.71, 29.59], [-11.83, 3.08, 29.59], [-8.3, 1.42, 29.59], [-8.3, 3.9, 28.08], [-11.83, 0.61, 28.05], [-9.52, 2.23, 28.05], [-11.9, 3.08, 26.53], [-9.45, 4.71, 26.53], [-10.67, 1.42, 26.48], [-10.72, 3.89, 24.99], [-9.47, 2.26, 24.99], [-11.9, 0.61, 24.98], [-9.51, 4.71, 23.46], [-11.83, 3.08, 23.34], [-8.3, 1.42, 23.48], [-8.25, 3.88, 21.96], [-11.9, 0.63, 21.82], [-9.48, 2.22, 21.92], [-11.77, 3.06, 20.36], [-9.54, 4.68, 20.56], [-10.59, 1.45, 20.28], [-1.17, 3.9, 31.28], [-0.13, 2.25, 30.98], [-2.2, 0.59, 30.98], [-0.01, 4.71, 29.59], [-2.31, 3.08, 29.59], [-13.05, 1.42, 29.59], [-13.05, 3.9, 28.08], [-2.32, 0.61, 28.05], [-0.01, 2.23, 28.05], [-2.39, 3.08, 26.53], [-14.2, 4.71, 26.53], [-1.16, 1.42, 26.48], [-1.16, 3.89, 25.0], [-14.21, 2.25, 24.96], [-2.37, 0.6, 25.0], [-0.01, 4.71, 23.41], [-2.3, 3.05, 23.41], [-13.04, 1.42, 23.41], [-13.09, 3.87, 21.83], [-2.38, 0.63, 21.86], [-0.03, 2.22, 21.88], [-2.43, 3.08, 20.32], [-0.03, 4.79, 20.33], [-1.2, 1.49, 20.23]], "largest_force_eV_per_A": 0.06}, "run_times": ["structure search with the learned potential PET-MAD and D3 (147 atoms): 316 s on 16 vCPUs (AMD EPYC).", "r²SCAN+rVV10 relaxation of a slab in our DFT code, 5 runs (72 to 147 atoms): 129 to 2,321 s each on 16 vCPUs (AMD EPYC, Intel Xeon).", "r²SCAN+rVV10 single point of a slab in our DFT code, 5 runs (72 to 147 atoms): 51 to 294 s each on 16 vCPUs (AMD EPYC, Intel Xeon)."]}